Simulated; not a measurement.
{"formula": "NdAuSn", "space_group": "P6_3mc", "property": "Mössbauer parameters", "of": {"nucleus": "119Sn"}, "method": {"name": "r²SCAN", "program": "our DFT code", "known_error": "In our tests its isomer shifts missed 27 measured ones by 0.12 mm/s on average, and its splittings were typically a quarter off, and too large for tin(II)."}, "notes": ["The parameters are for atoms at rest. Velocities are for the γ ray of 23.87 keV. The splitting has the sign of eQVzz, for the excited level's tabulated quadrupole moment Q of −132 mb (Stone, IAEA, INDC(NDS)-0833, 2021).", "The isomer shift is against CaSnO₃ or SnO₂, from the density at the nucleus by a straight line that is fitted to the measured shifts of 27 sites. How well it ranks similar crystals hasn't been tested. Any hyperfine field from the 4f moments of Nd is left out.", "Spin–orbit coupling is left out, which can move the gradients at and beside Au and Sn. In our tests it moved some heavy elements' by next to nothing, and Bi's in Bi₂Se₃ by over half.", "The remaining notes are on the crystal's structure and ground state.", "Nd is calculated as trivalent, with its 4f electrons held in the core, so their moment and levels are left out. Its PAW file is pslibrary's, regenerated with an added f projector that was set by agreement with VASP.", "The ground state's values with spin–orbit coupling are our DFT code's without it, plus the changes that VASP finds in r²SCAN, since our DFT code can't add it with our PAW files that hold 4f electrons in the core."], "structure": {"cell": {"a": 4.741, "c": 7.71}, "sites": [["Nd", "2a", 0, 0, 0], ["Au", "2b", "1/3", "2/3", 0.1832], ["Sn", "2b", "1/3", "2/3", 0.7753]], "relaxed_in": "r²SCAN", "starting_structure": "a calculated one from the Materials Project"}, "values": {"sites": {"Sn": {"isomer_shift_mm_per_s": 1.8, "quadrupole_splitting_mm_per_s": -0.66, "Vzz_1e21_V_per_m2": 7.96, "asymmetry": 0, "Vzz_axis": "along c (towards a neighbouring Au)"}}}, "ground_state": {"method": "r²SCAN", "program": "our DFT code", "energy_above_hull_meV_per_atom": 22, "magnetic_order_without_4f_moments": "none"}, "notes_on_the_results": {"notes": ["By Löwdin's projections, Sn's valence shell holds 1.44 s and 3.23 p electrons, of which the p orbital along the axis of Vzz holds 1.02 electrons, and the two across it 1.11 each on average. These counts move charge from anions to cations, so they compare only between sites with like neighbours, and to about 0.03 electron. In our tests an imbalance of under 0.2 electron followed the gradient poorly. In a few test crystals an s electron was worth about +3.6 mm/s of shift, and a p electron −0.4.", "The remaining notes are on the crystal's structure and ground state.", "The crystal lies 22 meV per atom above another structure of this formula, one built by analogy with a form of SmAuSn, in space group F-43m."]}, "run_times": {"this_property": ["Our DFT code, r²SCAN single point with electric field gradients (6 atoms, 3,179 k-points): 13 s on 16 vCPUs (AMD EPYC).", "Our DFT code, r²SCAN single point with electric field gradients (6 atoms, 1,764 k-points): 29 s on 4 vCPUs (AMD EPYC).", "Our DFT code, r²SCAN single point (6 atoms, 847 k-points): 21 s on 4 vCPUs (AMD EPYC).", "Together these used 6.8 vCPU-minutes."]}}